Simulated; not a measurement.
{"fragment": "SiOC(CH3)(CHC(CH3)(O))", "formula": "SiC5H7O2", "face": "Ru(10-11)", "about": "Part of a network of reactions for the thermal atomic layer deposition of Ru on itself. The slab was cut from the crystal at rev-vdW-DF2's lattice (a = 2.711, c = 4.276 Å), and is 6.5 Å thick, with its lowest 50% of atoms held. In rev-vdW-DF2 its surface energy is 10% above that of the lowest face that was tried, (0001). In rev-vdW-DF2's tests of this slab with Cl, CO and an adatom, a finer k-mesh than the energies' moved an energy of adsorption by up to 0.02 eV (1.0%), a wider cell (where the site was the same) by 0.008 eV (0.4%), and more held layers by 0.09 eV (4.8%), where the percentages are of those energies' mean size.", "method": "Plane-wave PAW DFT. rev-vdW-DF2 made the structures and vibrations, from starts that learned potentials proposed, and r²SCAN+rVV10, optB88-vdW and RPBE are single points on those structures. optB88-vdW is close kin to rev-vdW-DF2, so their agreement shows little, and RPBE has no dispersion, so it binds large fragments too weakly. A star marks what is adsorbed. Each fragment is alone in its cell on a clean face, where a film that grows is crowded and rough. Energies are electronic, with no zero-point energy unless they say so. The slab is Ru56, with its lowest 28 atoms held, in a cell of 0.93 nm² by 25 Å, with a dipole correction. Its k-mesh is 2×2 shifted for structures and 3×3 for energies, which are extrapolated from a Gaussian smearing of 0.2 eV. Each energy had a search for lower electronic states. rev-vdW-DF2's also tested for a magnet, and the other methods have spin only where it found one. Free molecules and solids were relaxed in rev-vdW-DF2 too, in cells and meshes of their own, and each method has one cutoff for them and the slab. Atoms count as bonded within 1.22 times the sum of their covalent radii plus 0.1 Å, and hollows of different stacking aren't told apart. Wavenumbers are with the slab held still, so by the reduced mass the stretch of a bond to one of its atoms is too low, by up to about half where that atom is much the lighter.", "search": "The learned potential PET-MAD relaxed 112 starts, which were made by docking it at random sites. It then tried 96 changes to the lowest. Another learned potential relaxed 144 more starts. DFT relaxed 5 of the proposed structures.", "known_errors": ["Against 9 binding energies of H, O and small molecules on Ru, Rh and Ir, derived from measurements, the mean absolute error was 0.33 eV (29% of the mean size) in rev-vdW-DF2, 0.49 (43%) in r²SCAN+rVV10, 0.33 (29%) in optB88-vdW and 0.29 (25%) in RPBE. In rev-vdW-DF2, all of them were too strong. RPBE's error is mostly that of NH₃ and two alkanes, which it binds too weakly or not at all. In rev-vdW-DF2, 7 differences between them of over 0.2 eV (0.61 on average) were 25% off, and 100% had the right sign. So rev-vdW-DF2 missed our pass mark (0.2 eV and 25%, with differences under 50% off and 85% right in sign). Trends between faces are barely tested. No measured case had a halogen, a precursor or a large ligand, or was on Mo or a compound.", "A random 75 early fragments were searched again, about three times as hard and from another seed. In rev-vdW-DF2 that found a state over 0.1 eV lower (3% of a mean formation energy) in 6 of them, by at most 0.8 eV. The larger ones among them had had about 50 to 65 starts on PET-MAD, where later ones have 112."], "first_starts_that_became_something_else_on_PET-MAD": {"cyclo[C(CH3)(CHC(CH3)(O))OSi]*": 49, "cyclo[C(CH3)CHC(CH3)OSiO]*": 9, "acac* + Si*": 8, "[CH3][C]1[CH][C]2([CH3])[O][Si]2[O]1*": 2, "others": 3}, "formation_energy_eV": {"reaction": "5 CH4(g) + 2 H2O(g) + SiH4(g) → SiOC(CH3)(CHC(CH3)(O))* + 10.5 H2(g)", "rev-vdW-DF2": 1.38, "r²SCAN+rVV10": 1.66, "optB88-vdW": 1.46, "RPBE": 4.38, "range": "3.00 eV, 135% of their mean size (0.28 eV without RPBE)", "signs": "agree"}, "in_rev-vdW-DF2": {"bonded": "C to 1 Ru (×2); O to 2 Ru; C to 2 Ru; Si to 4 Ru", "bonds_to_the_slab_Å": {"C5–Ru(s)": [2.11], "O6–Ru(s)": [2.18, 2.2], "C7–Ru(s)": [2.42, 2.45], "C9–Ru(s)": [2.21], "Si15–Ru(s)": [2.39, 2.41, 2.43, 2.47]}, "own_bonds_Å": {"C1–C5": 1.51, "C5–O6": 1.38, "C5–C7": 1.46, "C7–C9": 1.46, "C9–C10": 1.51, "C9–O14": 1.43, "O14–Si15": 1.69}, "bader_charge_e": -0.28, "bader_charges_e": {"C1": 0.02, "C5": 0.42, "O6": -0.98, "C7": -0.15, "C9": 0.36, "C10": 0.03, "O14": -1.29, "Si15": 1.15}, "work_function_eV": {"clean": 5.2, "with_it": 4.57}, "d_band_centre_of_the_bonded_atoms_when_clean_eV": -1.38, "largest_move_of_a_slab_atom_Å": 0.15, "wavenumbers_cm-1": "100 125 133 163 177 214 227 241 248 265 282 294 351 353 405 434 452 551 627 679 794 807 852 919 981 988 1001 1042 1131 1182 1210 1341 1343 1363 1403 1407 1422 1423 2887 2899 2943 2961 3013 3022 3047", "poses_and_their_eV_above_it_on_the_structures_mesh": [["C to 1 Ru (×2); O to 2 Ru; C to 2 Ru; Si to 4 Ru", 0.0], ["C to 1 Ru (×2); O to 2 Ru; Si to 4 Ru", 0.07], ["C to 2 Ru; O to 2 Ru; C to 1 Ru; Si to 4 Ru", 0.24], ["O to 1 Ru; Si to 4 Ru", 0.41], ["O to 1 Ru; C to 1 Ru (×2); Si to 4 Ru", 0.43]], "structure_Å": "C1 0.00 0.00 2.90; H2 -0.33 0.98 2.50; H3 1.08 0.04 3.11; H4 -0.54 -0.17 3.86; C5 -0.33 -1.11 1.93; O6 -1.64 -1.10 1.49; C7 0.35 -2.40 2.09; H8 1.34 -2.32 2.55; C9 -0.29 -3.70 2.22; C10 0.44 -4.74 3.03; H11 0.27 -4.55 4.11; H12 0.05 -5.75 2.80; H13 1.52 -4.73 2.84; O14 -1.67 -3.74 2.56; Si15 -2.81 -3.85 1.31; Ru(s) 0.61 -1.08 0.04; Ru(s) -1.73 0.23 -0.24; Ru(s) -1.72 -2.40 -0.28; Ru(s) 0.50 -3.84 0.15; Ru(s) -1.71 -5.22 -0.30; Ru(s) -4.40 -5.22 0.09; Ru(s) -4.42 -2.45 0.06"}, "run_times": ["a search for a fragment's poses with the learned potential PET-MAD (71 atoms): 569 s on 16 vCPUs (Intel Xeon).", "relaxations with a learned potential, and not DFT (71 atoms): 26 s on one shared H100.", "rev-vdW-DF2 relaxation of a slab, 6 runs (56 to 71 atoms): 27 to 208 s each on 16 vCPUs (AMD EPYC, Intel Xeon).", "rev-vdW-DF2 single point on a slab, with a search for lower electronic states, 4 runs (56 to 71 atoms): 19 to 801 s each on 16 vCPUs (AMD EPYC, Intel Xeon).", "r²SCAN+rVV10 single point on a slab, with a search for lower electronic states, 2 runs (56 to 71 atoms): 107 to 318 s each on 16 vCPUs (AMD EPYC, Intel Xeon).", "optB88-vdW single point on a slab, with a search for lower electronic states, 2 runs (56 to 71 atoms): 60 to 68 s each on 16 vCPUs (AMD EPYC, Intel Xeon).", "RPBE single point on a slab, with a search for lower electronic states, 2 runs (56 to 71 atoms): 29 to 241 s each on 16 vCPUs (AMD EPYC, Intel Xeon).", "rev-vdW-DF2 force constants of an adsorbate by finite differences in the DFT code, 3 runs (71 atoms): 615 to 1,290 s each on 16 vCPUs (Intel Xeon)."]}